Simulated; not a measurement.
{"material": "amorphous Y₄₇Al₃₁Hf₂₂ oxide", "nominal_atomic_percent": {"Al": 11.88, "Hf": 8.43, "O": 61.69, "Y": 18.01}, "how_its_cells_were_made": "The learned potential PET-MAD-S 1.6 cooled 6 melts of about 100 atoms (starting temperature 4100 to 4500 K) at 90 to 99 K/ps, with its pressure corrected to DFT's, to 45% of their starting temperature, and then to 300 K in a few ps. VASP, in r²SCAN+rVV10 without spin, then relaxed each glass's atoms and volume at 0 K. Springs kept the hot anions from pairing. So fast a quench leaves more disorder than a real glass has, and the composition may really crystallise or unmix.", "cell": "Number 6 of 6. One cell's values scatter about the glass's.", "atoms_in_the_cell": {"Al": 12, "Hf": 9, "O": 63, "Y": 18}, "structure": {"method": "A learned potential's quench, last relaxed in r²SCAN+rVV10 by our DFT code.", "cubic_cell_side_angstrom": 10.932, "positions_angstrom": {"Al": [[0.66, 10.04, 6.56], [0.88, 2.18, 7.03], [2.25, 4.59, 4.85], [3.14, 4.9, 2.18], [6.89, 3.82, 7.03], [2.1, 5.53, 10.18], [6.6, 4.28, 2.08], [5.7, 0.67, 4.75], [10.21, 8.45, 9.37], [5.16, 4.32, 4.73], [2.58, 0.23, 9.12], [7.56, 2.7, 0.38]], "Hf": [[5.28, 7.93, 10.02], [7.5, 10.76, 10.03], [0.43, 5.03, 7.22], [10.53, 9.32, 3.76], [10.12, 4.06, 1.07], [5.41, 9.26, 2.49], [6.52, 6.91, 4.53], [2.13, 8.28, 8.57], [2.51, 10.71, 3.53]], "O": [[3.72, 1.38, 9.93], [2.29, 6.09, 1.07], [2.67, 1.27, 4.79], [4.68, 8.16, 1.0], [6.21, 2.27, 1.66], [6.73, 4.75, 5.56], [9.19, 10.0, 2.44], [0.04, 0.79, 6.48], [10.6, 4.38, 3.13], [9.86, 9.62, 5.65], [7.27, 7.78, 6.15], [3.26, 9.51, 9.79], [2.38, 5.98, 3.6], [1.19, 6.2, 8.67], [5.45, 2.44, 4.61], [7.91, 4.4, 8.25], [5.31, 3.49, 7.72], [6.68, 10.2, 1.16], [4.74, 0.13, 3.36], [0.81, 8.4, 10.22], [3.56, 3.62, 0.91], [9.82, 5.48, 6.12], [8.91, 3.64, 10.49], [0.62, 8.57, 2.09], [0.53, 0.13, 3.16], [1.47, 9.37, 5.02], [6.53, 4.38, 0.29], [0.82, 4.38, 10.84], [3.13, 4.37, 9.26], [9.2, 7.18, 8.72], [9.63, 6.13, 1.04], [10.88, 3.25, 8.07], [2.57, 0.91, 1.86], [9.91, 7.42, 3.99], [7.34, 5.42, 3.26], [8.29, 3.36, 2.05], [6.14, 9.51, 9.05], [1.08, 0.5, 10.12], [6.85, 1.85, 9.86], [2.42, 3.6, 3.28], [3.27, 8.92, 2.92], [2.13, 10.15, 7.64], [8.68, 1.08, 0.42], [8.44, 0.28, 8.29], [6.91, 8.02, 2.9], [2.29, 1.76, 7.89], [3.69, 7.86, 7.15], [5.19, 8.62, 4.67], [4.77, 6.13, 5.02], [5.21, 0.22, 6.35], [7.26, 0.05, 4.45], [5.76, 6.43, 8.76], [0.09, 2.22, 1.38], [7.02, 7.48, 10.9], [8.03, 2.58, 6.5], [1.92, 5.88, 6.13], [3.7, 4.03, 5.71], [4.92, 4.5, 2.9], [9.37, 1.93, 4.17], [9.21, 9.48, 10.47], [0.1, 8.71, 7.71], [3.3, 6.99, 9.8], [1.02, 3.47, 5.74]], "Y": [[8.46, 8.11, 1.39], [2.5, 8.35, 0.79], [0.61, 2.28, 3.6], [1.91, 2.42, 10.91], [7.96, 0.95, 2.57], [8.78, 4.08, 4.47], [3.94, 2.01, 6.59], [3.13, 7.65, 4.88], [4.21, 2.22, 2.57], [5.57, 9.07, 6.88], [7.86, 5.76, 9.84], [4.04, 5.57, 7.64], [8.75, 0.62, 5.97], [8.89, 2.47, 8.65], [0.35, 6.43, 2.6], [10.69, 10.93, 0.81], [9.36, 7.59, 6.5], [4.92, 3.16, 10.0]]}}, "density": {"method": "The volume that VASP's r²SCAN+rVV10 gave after the learned potential's quench.", "known_error": "It was 4% from the measured density (root mean square) in 45 oxide glasses and dense films.", "g_per_cm3": 5.77}, "thermal_conductivity": {"method": "Calculated by the harmonic theory of Allen and Feldman, in r²SCAN+rVV10 without spin, by our plane-wave PAW DFT code. That relaxed the cell's atoms again at its volume, to 0.003 eV/Å, and found its force constants by perturbation theory, at 500 eV and Γ. They were interpolated to 4×4×4 wavevectors, with the long-ranged forces of the Born charges. A mode's diffusivity sums its couplings to the others by the heat flux, and we gave that sum's delta function a Gaussian's standard deviation of 1.2 meV, which is four spacings of the lower half of the modes. The modes have Bose–Einstein statistics, and the structure is frozen at every temperature. Anharmonicity, the long free paths of sound waves, any electrons' heat and a film's interfaces are left out.", "known_error": "It usually reads low, and it failed its check on films. For about 55 bulk oxide glasses at room temperature, it gave a median 0.8 of the measured value, and 0.65 to 1.1 for eight in ten. About a quarter of those were measured as diffusivities, which we multiplied by our own heat capacities. For 19 oxide and nitride films the median was 0.8 too, but that range was 0.5 to 1.6, and it predicted the changes between one laboratory's films no better than assuming none. In–Zn and In–Ga–Zn oxides read 0.45 to 0.75, and no oxide of Hf or Zr could be checked. Other temperatures are nearly unchecked, and the cold values can be much lower still, as Si₃N₄'s was at 100 K.", "at_300_k_w_per_m_k": 0.86, "along_x_y_and_z_at_300_k_w_per_m_k": [0.852, 0.889, 0.839], "by_temperature_w_per_m_k": {"100 K": 0.422, "150 K": 0.588, "200 K": 0.71, "250 K": 0.798, "300 K": 0.86, "400 K": 0.937, "500 K": 0.98, "600 K": 1.01}}, "dielectric_response": {"method": "Perturbation theory in r²SCAN+rVV10 by our DFT code, on a shifted 2×2×2 mesh, with the ions' part from the harmonic modes at Γ. One soft mode can dominate that part in a cell.", "known_error": "These weren't themselves checked against measurements. In 356 oxide cells both constants were a median 2% above those of a method in VASP, whose static constant erred by about 25% against measured oxides. That one was 1.6 to 1.8 times too high for five of nine films with much La or Zr, and only 0.4 to 0.6 of the four highest measured constants, those of Nb₂O₅, SrTa₂O₆, LaLuO₃ and a bismuth borate.", "electronic_dielectric_constant": 3.72, "static_dielectric_constant": 15.5, "mean_born_charges_e": {"Al": 2.82, "Hf": 4.56, "O": -2.26, "Y": 3.75}}, "run_times": ["r²SCAN+rVV10 relaxation, perturbation theory with a field and Allen–Feldman sums in our DFT code (102 atoms): 544 s on 16 vCPUs (AMD EPYC)."]}